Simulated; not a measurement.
{"formula": "RuSi", "space_group": "P2_13", "property": "a dopant's or impurity's charge states, levels and formation energy", "of": {"defect": "S on Si's site"}, "series": ["Guests on Si's site in RuSi (P2_13)", "S on Si's site in different crystals"], "results": {"r²SCAN": {"method": {"name": "r²SCAN supercell at one k-point, searched from several starting structures in PBEsol, corrected for its size, and set against HSE06's band edges, with the energies of the states that are stable or nearly so from a larger supercell of 160 atoms at four k-points", "program": "VASP 6.6.1 for the supercells and the alignment of the band edges, and our DFT code for the host's permittivities, gap in HSE06 and competing phases, with our own scripts for the search, the relaxations and the size correction", "known_error": "As it's run here, against 16 measured levels of s and p elements on a site (12 in Si or Ge), this method was 0.09 eV off on average, or 7% of the gap (34% at worst), where guessing mid-gap is 31% off. That passed our mark. It gave no value for 2 more. For impurities of all sorts it missed our pass mark in Ge, since it lacked over a fifth of the levels and it often mistook the change from one guest to another: 29 levels were 24% of the gap off on average, and mostly too high. The tests of the method as it's run here weren't blind: the calculation, and our rules for which values count, were refined after results on those cases had been seen, though nothing was fitted to them. Formation energies were checked only for 8 interstitial 3d metals in Si, and were 0.43 eV (16%) from measured ones on average, and mostly too low.", "formation_energies": "They are VASP's, all lowered by 0.04 eV, which is our DFT code's difference from it on single points at a charge of +2, each with its own elements. That is because VASP's PAW files here are lighter."}, "values": {"host_band_gap_in_HSE06_eV": 0.74, "stable_charges": [2, 1, 0], "further_charges_may_be_stable": true, "transition_levels": [{"charges": "+2/+1", "rests_on": "a hydrogen-like model with r²SCAN's band mass", "above_valence_band_eV": 0.7, "below_conduction_band_eV": 0.05, "kind": "shallow donor"}, {"charges": "+1/0", "rests_on": "a hydrogen-like model with r²SCAN's band mass", "above_valence_band_eV": 0.73, "below_conduction_band_eV": 0.01, "kind": "shallow donor"}], "formation_energy_with_fermi_level_at_valence_band_top_eV": {"+2": 0.96, "+1": 1.66, "0": 2.39}, "formation_energy_with_fermi_level_in_mid_gap_eV": 1.7, "growth_for_these_energies": {"favours_the_defect": "most", "chemical_potentials_from_elements_at_0_K_eV": {"S": -1.05, "Si": -1.32}, "in_equilibrium_with": ["elemental Ru", "solid RuS₂ from the Materials Project"]}}, "bader_charges": {"method": "Bader's partition of r²SCAN's density in our DFT code, on VASP's structures and spins, in units of e. They are usually much smaller than formal charges.", "by_the_cell's_charge": {"+2": {"guest": -0.49, "atom_that_it_replaces": 0.77, "nearest_neighbours": [{"element": "Ru", "count": 7, "mean_charge": -0.54, "in_the_perfect_crystal": -0.77}]}}}, "second_code": {"method": "Our DFT code repeated the stable states in r²SCAN as single points on VASP's structures and spins, with its own PAW files and its own energies of the elements. It then searched each for a lower electronic state, with the spin free and the atoms held. The structures, the band edges, any change in a larger supercell and any hydrogen-like estimate are taken from the first calculation, so those aren't checked.", "formation_energy_from_the_elements_in_mid_gap": {"VASP_eV": 2.01, "dft_eV": 1.97, "difference_as_percent": -2.1}, "search_by_charge": {"+2": "It found no state more than 0.05 eV lower."}}}, "HSE06": {"method": {"name": "HSE06 supercell at one k-point, with the atoms relaxed from where r²SCAN left them after a search in PBEsol, and corrected for its size, with r²SCAN's changes of energy in a larger supercell of 160 atoms at four k-points", "program": "Our DFT code, after the semilocal runs in VASP 6.6.1, with our own scripts for the search, the relaxations and the size correction", "known_error": "As it's run here, against 18 measured levels of s and p elements on a site (13 in Si or Ge), this method was 0.08 eV off on average, or 9% of the gap (36% at worst), and mostly too high, where guessing mid-gap is 32% off. That passed our mark. For impurities of all sorts it missed our pass mark in Ge, since it lacked over a fifth of the levels and it often mistook the change from one guest to another: 30 levels were 24% of the gap off on average, and mostly too high. The tests of the method as it's run here weren't blind: the calculation, and our rules for which values count, were refined after results on those cases had been seen, though nothing was fitted to them."}, "values": {"host_band_gap_eV": 0.74, "stable_charges": [2, 1, 0], "further_charges_may_be_stable": true, "transition_levels": [{"charges": "+2/+1", "above_valence_band_eV": 0.38, "below_conduction_band_eV": 0.36, "doubt": "One of its states may have a widely spread carrier, so it is less sure"}, {"charges": "+1/0", "above_valence_band_eV": null, "below_conduction_band_eV": null}]}}, "DD-RSH-CAM": {"method": {"name": "DD-RSH-CAM supercell at one k-point, with the atoms relaxed from where r²SCAN left them after a search in PBEsol, and corrected for its size, with r²SCAN's changes of energy in a larger supercell of 160 atoms at four k-points", "program": "Our DFT code, after the semilocal runs in VASP 6.6.1, with our own scripts for the search, the relaxations and the size correction", "known_error": "As it's run here, against 16 measured levels of s and p elements on a site (13 in Si or Ge), this method was 0.10 eV off on average, or 10% of the gap (42% at worst), and mostly too high, where guessing mid-gap is 31% off. That passed our mark. It gave no value for 2 more. For impurities of all sorts it missed our pass mark in Ge, since it lacked over a fifth of the levels and it often mistook the change from one guest to another: 30 levels were 23% of the gap off on average, and mostly too high. The tests of the method as it's run here weren't blind: the calculation, and our rules for which values count, were refined after results on those cases had been seen, though nothing was fitted to them."}, "values": {"host_band_gap_eV": 0.47, "stable_charges": [2, 1, 0], "further_charges_may_be_stable": true, "transition_levels": [{"charges": "+2/+1", "above_valence_band_eV": 0.21, "below_conduction_band_eV": 0.26, "doubt": "One of its states may have a widely spread carrier, so it is less sure"}, {"charges": "+1/0", "above_valence_band_eV": null, "below_conduction_band_eV": null}]}}}, "formation_energy_from_the_elements_in_mid_gap": {"about": "The guest comes from its element at 0 K, and any atom that it replaces returns to its own, so no compound limits their chemical potentials. The Fermi level is in the middle of HSE06's gap, and each method has its own lowest charge there. The elements have r²SCAN's structures and magnetic orders in each method, but for weak moments and moves worth under 0.05 eV, and any change that r²SCAN found in a larger supercell is added in each. Unless it's noted otherwise, the r²SCAN and rev-vdW-DF2 values are VASP's, shifted by our DFT code's difference from it on single points in r²SCAN. The HSE06 value comes from the same code and supercells as its levels, with no dispersion forces. The rev-vdW-DF2 value comes from single points in VASP on r²SCAN's structures and spins, at each charge within 0.5 eV of the lowest in r²SCAN. HSE06's and rev-vdW-DF2's formation energies haven't been checked against measurements.", "r²SCAN": {"program": "VASP, shifted towards our DFT code", "charge": 2, "energy_eV": 1.97}, "HSE06": {"program": "our DFT code", "charge": 2, "energy_eV": 2.41, "by_charge_with_fermi_level_at_valence_band_top_eV": {"+2": 1.67, "+1": 2.06}}, "rev-vdW-DF2": {"program": "VASP, shifted towards our DFT code", "charge": 2, "energy_eV": 1.79}, "agreement": {"on_the_sign": "they agree", "spread_eV": 0.62, "spread_as_percent_of_the_mean_size": 30}}, "explaining_quantities": {"about": "These are for the first supercell, and the charges that came out stable, except those whose energy is only an estimate. Each functional relaxes from the last one's structure, and stops once it's predicted to gain under 8 meV more (16 in r²SCAN, after its first step), so distances may be a few hundredths of an Å off its own minimum, or still the last one's. One k-point can split bonds that should be equal, by as much as 6% for a soft centre in a narrow gap, and so a splitting of that size doesn't show a real distortion. A guest's move off its site may be false too. Orbitals are Kohn–Sham ones at the supercell's one k-point, which misses the band edges, and count from that functional's own valence-band top with no correction for the cell's charge, so they aren't transition levels. The nearest atoms needn't all be bonded.", "host_band_edges_on_r²SCAN's_structure_with_the_mean_potentials_aligned": {"r²SCAN": {"valence_band_top_eV": 0.0, "conduction_band_bottom_eV": 0.29}, "HSE06": {"valence_band_top_eV": -0.31, "conduction_band_bottom_eV": 0.43}}, "host_static_permittivity_in_r²SCAN_principal_values": [49.6, 49.6, 49.6], "r²SCAN": {"moments_and_shares": "within VASP's atomic spheres", "nearest_atoms_of_the_replaced_atom_Å": {"Ru": [2.38, 2.41, 2.41, 2.42, 2.69, 2.69, 2.69], "Si": [2.92, 2.92, 2.93, 2.93, 2.93]}, "by_charge": {"+2": {"no_atom_moved_in_this_functional": true, "nearest_atoms_Å": {"Ru": [2.29, 2.29, 2.3, 2.32, 2.76, 2.76, 2.77], "Si": [2.97, 2.98, 2.98, 3.01, 3.02]}, "guest_off_its_site_Å": 0.1, "largest_move_of_a_host_atom_Å": 0.16, "the_cell's_moment_μB": 0, "highest_filled_orbital": {"percent_on_the_guest": 0}, "lowest_empty_orbital": {"eV": 0.22, "percent_on_the_guest": 0}}}}, "HSE06": {"moments_and_shares": "Hirshfeld's and Voronoi's, in our DFT code", "nearest_atoms_of_the_replaced_atom_Å": {"Ru": [2.37, 2.4, 2.4, 2.41, 2.7, 2.71, 2.71], "Si": [2.92, 2.92, 2.93, 2.93, 2.93]}, "by_charge": {"+2": {"nearest_atoms_Å": {"Ru": [2.28, 2.28, 2.29, 2.3, 2.77, 2.78, 2.79], "Si": [2.97, 2.98, 2.98, 3.01, 3.03]}, "guest_off_its_site_Å": 0.09, "largest_move_of_a_host_atom_Å": 0.17, "the_cell's_moment_μB": 0, "highest_filled_orbital": {"eV": -0.2, "percent_on_the_guest": 1}, "lowest_empty_orbital": {"eV": 0.7, "percent_on_the_guest": 0}}, "+1": {"nearest_atoms_Å": {"Ru": [2.28, 2.28, 2.28, 2.28, 2.79, 2.79, 2.81], "Si": [2.97, 2.97, 2.99, 3.01, 3.02]}, "guest_off_its_site_Å": 0.1, "largest_move_of_a_host_atom_Å": 0.19, "the_cell's_moment_μB": 1, "moment_on_the_guest_μB": 0.01, "highest_filled_orbital": {"eV": 0.1, "percent_on_the_guest": 1}, "lowest_empty_orbital": {"eV": 0.73, "percent_on_the_guest": 0}}}}, "DD-RSH-CAM": {"moments_and_shares": "Hirshfeld's and Voronoi's, in our DFT code", "nearest_atoms_of_the_replaced_atom_Å": {"Ru": [2.38, 2.41, 2.41, 2.41, 2.69, 2.7, 2.7], "Si": [2.92, 2.92, 2.93, 2.93, 2.93]}, "by_charge": {"+2": {"nearest_atoms_Å": {"Ru": [2.29, 2.29, 2.29, 2.31, 2.77, 2.78, 2.79], "Si": [2.97, 2.98, 2.98, 3.01, 3.02]}, "guest_off_its_site_Å": 0.09, "largest_move_of_a_host_atom_Å": 0.17, "the_cell's_moment_μB": 0, "highest_filled_orbital": {"eV": -0.14, "percent_on_the_guest": 1}, "lowest_empty_orbital": {"eV": 0.41, "percent_on_the_guest": 0}}, "+1": {"nearest_atoms_Å": {"Ru": [2.28, 2.28, 2.29, 2.3, 2.78, 2.79, 2.79], "Si": [2.97, 2.97, 2.98, 3.01, 3.02]}, "guest_off_its_site_Å": 0.1, "largest_move_of_a_host_atom_Å": 0.18, "the_cell's_moment_μB": 1, "moment_on_the_guest_μB": 0.0, "highest_filled_orbital": {"percent_on_the_guest": 0}, "lowest_empty_orbital": {"eV": 0.44, "percent_on_the_guest": 0}}}}}, "structure": {"host": {"relaxed_in": "r²SCAN", "relaxed_by": "our DFT code", "cell": {"a": 4.705}, "sites": [["Ru", "4a", 0.1206, 0.1206, 0.1206], ["Si", "4a", 0.4124, 0.4124, 0.4124]], "starting_structure": "a calculated one from the Materials Project"}, "defect_in_r²SCAN": {"supercell_vectors_Å": [[0.0, -4.705, -9.41], [-9.41, 0.0, 4.705], [-4.705, 9.41, 0.0]], "the_16_nearest_atoms_from_the_guest_by_charge_Å": {"+2": [["Ru", 2.09, 0.9, -0.2], ["Ru", -0.2, 2.09, 0.93], ["Ru", 0.92, -0.22, 2.1], ["Ru", -1.33, -1.35, -1.33], ["Ru", -2.6, 0.92, -0.19], ["Ru", 0.94, -0.21, -2.59], ["Ru", -0.19, -2.59, 0.96], ["Si", 0.81, 2.34, -1.63], ["Si", -1.64, 0.8, 2.35], ["Si", 2.34, -1.65, 0.82], ["Si", -1.6, 0.8, -2.42], ["Si", 0.81, -2.44, -1.59], ["Si", -2.43, -1.61, 0.82], ["Ru", -1.41, 3.24, -1.42], ["Ru", 3.25, -1.44, -1.4], ["Ru", -1.42, -1.41, 3.26]]}}}, "notes": {"on all the methods": ["Charges from +2 to 0 were calculated, in a supercell of 72 atoms whose images lie 10.5 Å apart. There, at one mean-value k-point, away from Γ, VASP relaxed 15 defect structures with PBEsol, and then, with r²SCAN, the best at each charge that the defect held. A relaxation stops, often at its first step in the second functional, once it is predicted to gain under 4 meV more in the first or 8 meV in the second (16 after its first step), and that gain is counted. One that runs out of steps may have up to 50 meV left. The size correction (after Kumagai and Oba) uses a static permittivity of 50. Across a direct gap of only 0.43 eV that permittivity may be too large, and so the correction too small. Of the structures in PBEsol, 4 began from random distortions, at a charge of +2. Where PBEsol left other forms near the best there, the lowest few were relaxed in r²SCAN too. That stage found no clearly lower state that is counted.", "Only the nearest neighbours are listed, so longer bonds may be left out.", "Every value leaves out spin–orbit coupling, which in r²SCAN narrows the host's gap by 0.07 eV (25%).", "The host was relaxed with its symmetry kept. On a coarser k-mesh that both codes took, VASP's gap with the supercell's PAW files differs from our DFT code's in HSE06 by −0.002 eV (−0.3%), and in DD-RSH-CAM by −0.002 eV (−0.4%).", "DD-RSH-CAM's share of exact exchange comes from the electronic permittivity in r²SCAN, and wasn't made self-consistent. Fitted to the screening in the random-phase approximation on r²SCAN's bands, its inverse range is 1.54 Å⁻¹.", "The search can still miss a lower structure. In 91 settled defects of a random sample, twelve further random starting structures at each charge that they held lowered the least energy at some Fermi level by over 0.1 eV in 11, in r²SCAN's first supercell. The median of those falls was 0.4 eV (17% of the gap), and the largest 1.9 eV. Counting unstable charges too, 27 of 424 states fell by over 0.1 eV. This record's values include no such further random structures.", "To scale any error here, 0.1 eV is 13% of this crystal's gap in HSE06. The tests and other runs of ours that the methods' notes cite mostly used earlier builds of the programs."], "on r²SCAN": ["Aligned by the mean electrostatic potential, HSE06's valence-band top lies 0.31 eV below r²SCAN's, and its conduction-band bottom 0.14 eV above r²SCAN's, whose gap is 0.29 eV with the supercell's settings. Unless it is said below, a deep level stays put while those edges move, so its depth changes by that edge's shift.", "With r²SCAN, VASP also relaxed the states that are stable or nearly so in a larger supercell, of 160 atoms whose images lie 14.1 Å apart, and corrected them likewise. That changed their energies by +0.03 eV at +2. In that cell they and the perfect crystal were last relaxed with four k-points in place of one, which by itself changed their energies by up to 0.01 eV. The results include those changes, while the structures are the first cell's. Any other charge takes the change of the nearest one that was repeated. Counting from the valence-band top, the first cell alone gave (+2/+1) shallow, about 0.045 eV from the conduction-band bottom by a hydrogen-like model; (+1/0) shallow, about 0.011 eV from the conduction-band bottom by a hydrogen-like model.", "The level (+2/+1) is shallow: no deeper state of its electron was found by a search that began in PBEsol, and a hydrogen-like model with a calculated band mass of 2 free-electron masses binds it by roughly 0.045 eV. The level (+1/0) is shallow: no deeper state of its electron was found by a search that began in PBEsol, and a hydrogen-like model with a calculated band mass of 2 free-electron masses binds it by roughly 0.011 eV.", "At a charge of +2, it has 7 Ru at 2.29 to 2.77 Å, where Si had 7 Ru at 2.38 to 2.70 Å.", "No run was made at a negative charge, since the search stops where PBEsol shows no level of the defect's own for more electrons, so such a state isn't ruled out.", "The chemical potentials rest on energies at 0 K in r²SCAN, by our DFT code, of the elements, the host and any competing phases, each relaxed within its symmetry and searched for lower magnetic states in small cells. Those phases were picked from lists of known and predicted crystals by earlier calculations and learned potentials' estimates, so one may have been missed. Unmeasured cells that seem to be only the host with a little of the guest weren't counted."], "on HSE06": ["Our DFT code then relaxed the perfect cell and two of the defect's structures in HSE06, on the same lattice. The perfect cell's atoms moved by up to 0.02 Å, which gained 0.09 eV, and the defect's structures were given the same moves beforehand. The valence-band top and the gap of 0.74 eV are HSE06's by our DFT code for the crystal's own cell, whose atoms were relaxed likewise, but on a k-mesh and with its symmetry kept. That hardly changed the gap.", "A carrier that is widely spread in r²SCAN isn't shown to be localised in the hybrid. Such an electron's level is less sure.", "At each structure's end our DFT code searched for a lower electronic state, with the net spin free. The atoms were held in that search, so it can miss a state that is lower only once they have moved. For the states that count it found none more than 0.03 eV lower.", "With r²SCAN, VASP also relaxed the states that are stable or nearly so in a larger supercell, of 160 atoms whose images lie 14.1 Å apart, and corrected them likewise. That changed their energies by +0.03 eV at +2. In that cell they and the perfect crystal were last relaxed with four k-points in place of one, which by itself changed their energies by up to 0.01 eV. HSE06 wasn't run in that cell, and its energies at those charges are given the same changes. Any other charge takes the change of the nearest one that was repeated.", "As the Fermi level rises through the gap, the defect's charge goes from +2 to +1, then 0. (+2/+1) lies 0.38 eV above the valence-band top and 0.36 eV below the conduction-band bottom. (+1/0) isn't settled: at a charge of 0, a further electron may well be held like the one before it, but this method can't show by how much. It isn't known whether the defect can turn negative.", "Counting from the valence-band top, the study from r²SCAN's energies, in the same gap, has (+2/+1) shallow, about 0.045 eV from the conduction-band bottom by a hydrogen-like model; (+1/0) shallow, about 0.011 eV from the conduction-band bottom by a hydrogen-like model.", "At a charge of +2, it has 7 Ru at 2.28 to 2.79 Å, where Si had 7 Ru at 2.36 to 2.72 Å. At a charge of +1, with one unpaired electron and 62% of the atoms' spin on three Ru, it has 7 Ru at 2.28 to 2.81 Å, where Si had 7 Ru at 2.36 to 2.72 Å.", "The defect's own relaxation in HSE06 gained 0.01 eV at +2 and 0.04 eV at +1.", "The following capture's numbers are only for information, and aren't settled, since a carrier has a wide orbital, which so small a cell confines. At a charge of +1 the defect can capture a hole from the valence-band top, which frees 0.38 eV. The atoms then move, by 1.1 amu^½ Å in mass-weighted distance, and give 0.13 eV to phonons, so the emission peaks at 0.25 eV. Of that relaxation, 0.03 eV is the correction for the cell's size, mostly for the ions' polarisation beyond it. The motion and its forces are only those within the cell. By the forces that set off that motion, the phonons' mean energy is 35 meV, and so the Huang–Rhys factor is 3.8. That makes the band 0.16 eV wide at half its height in the cold, and 0.21 eV at 300 K. The two states' parabolas cross 0.12 eV up, which is the classical barrier to capture without light. Any error in HSE06's gap passes into these energies."], "on DD-RSH-CAM": ["Our DFT code then relaxed the perfect cell and two of the defect's structures in DD-RSH-CAM, on the same lattice. The perfect cell's atoms moved by up to 0.01 Å, which gained 0.03 eV, and the defect's structures were given the same moves beforehand. The valence-band top and the gap of 0.47 eV are DD-RSH-CAM's by our DFT code for the crystal's own cell, whose atoms were relaxed likewise, but on a k-mesh and with its symmetry kept. That hardly changed the gap. DD-RSH-CAM's share of exact exchange falls from 100% at short range to 3% at long range, which is the inverse of the crystal's electronic permittivity, and is half way between at 0.3 Å. Where a band edge is made of d levels whose shell isn't full, DD-RSH-CAM's gap can be far too wide: by 1 to 3 eV in the monoxides from MnO to NiO (Liu et al., 2020, J. Phys.: Condens. Matter 32, 015502). In our tests it is 0.7 eV too wide in TiO₂, whose shell is empty, and in LiCoO₂, whose cobalt has no moment, it is 6.5 eV where HSE06 gives 4.2.", "A carrier that is widely spread in r²SCAN isn't shown to be localised in the hybrid. Such an electron's level is less sure.", "At each structure's end our DFT code searched for a lower electronic state, with the net spin free. The atoms were held in that search, so it can miss a state that is lower only once they have moved. For the states that count it found none more than 0.03 eV lower.", "With r²SCAN, VASP also relaxed the states that are stable or nearly so in a larger supercell, of 160 atoms whose images lie 14.1 Å apart, and corrected them likewise. That changed their energies by +0.03 eV at +2. In that cell they and the perfect crystal were last relaxed with four k-points in place of one, which by itself changed their energies by up to 0.01 eV. DD-RSH-CAM wasn't run in that cell, and its energies at those charges are given the same changes. Any other charge takes the change of the nearest one that was repeated.", "As the Fermi level rises through the gap, the defect's charge goes from +2 to +1, then 0. (+2/+1) lies 0.21 eV above the valence-band top and 0.26 eV below the conduction-band bottom. (+1/0) isn't settled: at a charge of 0, a further electron may well be held like the one before it, but this method can't show by how much. It isn't known whether the defect can turn negative.", "Counting from the valence-band top, the study from r²SCAN's energies, in HSE06's gap of 0.7 eV, has (+2/+1) shallow, about 0.045 eV from the conduction-band bottom by a hydrogen-like model; (+1/0) shallow, about 0.011 eV from the conduction-band bottom by a hydrogen-like model.", "At a charge of +2, it has 7 Ru at 2.29 to 2.79 Å, where Si had 7 Ru at 2.37 to 2.71 Å. At a charge of +1, with one unpaired electron and 63% of the atoms' spin on seven Ru, it has 7 Ru at 2.28 to 2.79 Å, where Si had 7 Ru at 2.37 to 2.71 Å.", "The defect's own relaxation in DD-RSH-CAM gained 0.01 eV at +2 and 0.02 eV at +1.", "The following capture's numbers are only for information, and aren't settled, since a carrier has a wide orbital, which so small a cell confines. At a charge of +2 the defect can capture an electron from the conduction-band bottom, which frees 0.26 eV. Its luminescence isn't settled, since with the atoms held the charge of +1 didn't stay on the defect, so these numbers are only for information. The atoms then move, by 0.7 amu^½ Å in mass-weighted distance, and give 0.04 eV to phonons, so the emission peaks at 0.22 eV. They relax too little within the cell for the phonons' energy to be told from noise, but by a classical estimate the band is 0.10 eV wide at half its height at 300 K. As it came, that energy is 26 meV, for a Huang–Rhys factor of 1.5, which is only for information. The two states' parabolas cross 0.32 eV up, which is the classical barrier to capture without light. Any error in DD-RSH-CAM's gap passes into these energies.", "That near the valence-band top, and at so high a charge, (+2/+1) may not lie in the gap at all, given the error of the correction for the cell's size."]}, "run_times": ["HSE06 single point, with a search for lower states, in our DFT code, 2 runs (72 atoms): 306 to 328 s each on 8 vCPUs (AMD EPYC, Intel Xeon).", "HSE06 relaxation, with a search for lower states, in our DFT code, 3 runs (72 atoms): 187 to 1,018 s each on 8 vCPUs (AMD EPYC, Intel Xeon).", "HSE06 band edges of the host in our DFT code (8 atoms): 9 s on 16 vCPUs (AMD EPYC).", "HSE06 relaxation of the host's own cell in our DFT code (8 atoms): 15 s on 8 vCPUs (AMD EPYC).", "HSE06 band edges of the host in our DFT code (8 atoms): 16 s on 8 vCPUs (Intel Xeon).", "DD-RSH-CAM single point, with a search for lower states, in our DFT code, 2 runs (72 atoms): 441 to 563 s each on 8 vCPUs (AMD EPYC, Intel Xeon).", "DD-RSH-CAM relaxation, with a search for lower states, in our DFT code, 3 runs (72 atoms): 166 to 1,145 s each on 8 vCPUs (AMD EPYC).", "DD-RSH-CAM band edges of the host in our DFT code (8 atoms): 11 s on 16 vCPUs (AMD EPYC).", "DD-RSH-CAM relaxation of the host's own cell in our DFT code (8 atoms): 20 s on 8 vCPUs (AMD EPYC).", "DD-RSH-CAM band edges of the host in our DFT code (8 atoms): 23 s on 8 vCPUs (AMD EPYC).", "HSE06 single point of a reference in our DFT code, 2 runs (2 to 32 atoms): 9 to 113 s each on 8 vCPUs (AMD EPYC, Intel Xeon).", "r²SCAN single point, with a search for lower states, in our DFT code, 2 runs (72 atoms): 236 to 452 s each on 8 vCPUs (Intel Xeon).", "r²SCAN single point of a reference in our DFT code, 2 runs (2 to 32 atoms): 3 to 7 s each on 8 vCPUs (AMD EPYC)."]}